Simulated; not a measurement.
{"material": "amorphous Ga₂Ti₂O₇ on monolayer MoSe₂", "family": "amorphous insulators on monolayer channels", "design": {"channel": "MoSe2", "host": "Ga", "guest": "Ti", "share": 0.5, "nitrogen": 0}, "what": "one periodic stack of amorphous Ga₂Ti₂O₇ and monolayer MoSe₂, with two interfaces", "formula": "Ga24Mo12Ti24H8O88Se24", "method": "A stack is periodic, with one perfect trigonal prismatic sheet of 12 formula units between the two faces of a film of the insulator. The film was melted and quenched alone by the learned potential PET-MAD, with every mass set to 25 u, and four hydrogens on each face, which extra anions balance (two H₂O in an oxide). Restraints kept it within 21 Å, the anions apart, and each hydrogen on an anion near its face. That potential, with D3's dispersion, laid the sheet on the film and set the stack's height. Then r²SCAN+rVV10 relaxed its atoms for up to about eight steps at Γ, and r²SCAN at one other k-point lined up the sheet and the film's middle by the potentials at their atoms. The insulator's edges are medians over 6 cells of the glass alone, which PET-MAD quenched and r²SCAN relaxed. They are from PBE0 with 1/ε∞ of exact exchange, in one snapshot of PET-MAD's zero-point and 300 K vibrations. The sheet is cut from the 2H crystal, as r²SCAN+rVV10 relaxes that. Its edges are the free sheet's in HSE06, each moved as spin–orbit coupling moves r²SCAN's. The code is our DFT code, but for the crystal, the spin–orbit shifts and the glass's ε∞, which are VASP's.", "check_against_measurements": {"summary": "This method failed its check, against 20 barriers for holes by photoemission on MoS₂ and WS₂ of one or more layers. A change of insulator was 1.31 eV off (root mean square), where 0.5 was allowed and predicting no change gives 1.28. The values were 1.0 eV off, and the worst, one each of TiO₂ and ZnO, 2.5 eV. Three changes of channel on silica were 0.95 eV off, against 0.57. Six conduction edges by internal photoemission were from 0.4 eV too low to 1.4 eV too high. These figures are from before hydrogen was tethered to the anions in the melt. The channel's gap, which the barrier for electrons subtracts, is unchecked, as are the density, the permittivity and the bonds.", "properties": {}}, "caveats": ["The barriers rest on the dipoles of the film's faces, which the potential and the assumed amount of hydrogen set, and the standard errors leave that out. The potential feels no long-range field, and nothing keeps a film unpolarised. So a stack's barriers are for the film's middle, between faces whose own can differ by 2 eV. An insulator that is grown on a sheet may meet it quite differently, and its screening of the sheet's gap isn't included.", "A stack has a gap if r²SCAN gives it over 0.3 eV at its one k-point. The others are averaged in, and the mean is unsound if they are the majority.", "By our own rule, a cell is partly crystallised if its cations' strongest Bragg peak is over half a perfect crystal's. Glassy ones have 0.15 to 0.4 of it, and some lie between.", "The hybrid's gaps of these glasses can miss those of real films by about 2 eV either way. Silica's is 9.9 eV against a measured 8.9 (Afanas'ev and Stesmans, 2000).", "The quick quench leaves defects in some films, such as molecules of water, or silicon with under four anions."], "this_stack": {"electron_barrier_ev": 0.378, "hole_barrier_ev": 3.184, "r2scan_gap_at_one_k_point_ev": 1.027}, "mean_of_all_stacks": {"electron_barrier_ev": 0.623, "hole_barrier_ev": 2.94, "percent_with_a_gap": 100.0}, "partly_crystallised": false, "strongest_bragg_peak_of_the_cations": 0.232, "closest_pair_across_without_hydrogen": {"atoms": "Se–O", "angstrom": 2.98}, "hydrogens_on_no_anion": 0, "oxygens_with_two_or_more_hydrogens": 0, "quench_ps": 14.7, "structure_from_learned_potential": {"lattice_angstrom": [[11.46, 0.0, 0.0], [-5.73, 9.924, 0.0], [0.0, 0.0, 24.043]], "sites_fractional": [["Mo", 0.1561, 0.6748, 0.0715], ["Se", 0.8233, 0.3414, 0.0026], ["Se", 0.8227, 0.3404, 0.1391], ["Mo", 0.3217, 0.0075, 0.0693], ["Se", 0.9903, 0.6768, 0.0034], ["Se", 0.9894, 0.675, 0.1406], ["Mo", 0.1564, 0.1747, 0.0702], ["Se", 0.8239, 0.8421, 0.0021], ["Se", 0.8224, 0.8416, 0.14], ["Mo", 0.3235, 0.5083, 0.0704], ["Se", 0.9896, 0.1753, 0.002], ["Se", 0.9909, 0.1749, 0.1398], ["Mo", 0.4903, 0.8414, 0.0706], ["Se", 0.1561, 0.5087, 0.002], ["Se", 0.1576, 0.5082, 0.1399], ["Mo", 0.4894, 0.3427, 0.0691], ["Se", 0.1548, 0.0075, 0.001], ["Se", 0.1581, 0.0094, 0.1393], ["Mo", 0.6567, 0.6754, 0.0708], ["Se", 0.3223, 0.342, 0.0007], ["Se", 0.3237, 0.3417, 0.1386], ["Mo", 0.8235, 0.0083, 0.071], ["Se", 0.4905, 0.675, 0.0017], ["Se", 0.4895, 0.6747, 0.1395], ["Mo", 0.6556, 0.1737, 0.0701], ["Se", 0.3223, 0.8395, 0.0016], ["Se", 0.3234, 0.8426, 0.1393], ["Mo", 0.8233, 0.509, 0.0713], ["Se", 0.4898, 0.1748, 0.0005], ["Se", 0.4872, 0.1754, 0.1363], ["Mo", 0.9898, 0.8426, 0.0715], ["Se", 0.6586, 0.5101, 0.0014], ["Se", 0.6552, 0.5074, 0.1393], ["Mo", 0.9908, 0.3412, 0.071], ["Se", 0.657, 0.0076, 0.0014], ["Se", 0.6556, 0.0081, 0.1396], ["O", 0.2146, 0.2505, 0.7426], ["O", 0.13, 0.5814, 0.8128], ["O", 0.2195, 0.0885, 0.5743], ["O", 0.8737, 0.2994, 0.5937], ["O", 0.5731, 0.1691, 0.2471], ["O", 0.0152, 0.4033, 0.7113], ["O", 0.9586, 0.7433, 0.824], ["O", 0.1625, 0.4318, 0.4127], ["Ga", 0.0951, 0.9151, 0.5878], ["O", 0.6178, 0.2816, 0.3565], ["Ga", 0.6086, 0.1257, 0.7592], ["Ti", 0.0716, 0.064, 0.4385], ["Ti", 0.0046, 0.2976, 0.3959], ["Ti", 0.6174, 0.3337, 0.2848], ["O", 0.0256, 0.1729, 0.6672], ["O", 0.961, 0.0759, 0.8685], ["O", 0.3341, 0.0057, 0.2685], ["Ti", 0.8881, 0.2869, 0.7579], ["O", 0.8123, 0.389, 0.4363], ["Ti", 0.0934, 0.7037, 0.5167], ["O", 0.7352, 0.1286, 0.3948], ["O", 0.2821, 0.4353, 0.5254], ["Ti", 0.899, 0.6616, 0.671], ["O", 0.7522, 0.6402, 0.6175], ["O", 0.5698, 0.9203, 0.4989], ["Ga", 0.7731, 0.65, 0.3235], ["Ti", 0.6066, 0.6185, 0.6656], ["Ti", 0.1328, 0.1969, 0.8097], ["Ga", 0.9428, 0.4829, 0.2977], ["O", 0.4392, 0.3087, 0.5602], ["O", 0.873, 0.8094, 0.2904], ["Ti", 0.639, 0.2087, 0.4218], ["Ga", 0.1095, 0.8411, 0.401], ["O", 0.2317, 0.2231, 0.4656], ["O", 0.0214, 0.6832, 0.7295], ["Ga", 0.4037, 0.7662, 0.494], ["O", 0.9533, 0.3547, 0.3382], ["O", 0.2279, 0.8228, 0.3584], ["O", 0.626, 0.51, 0.2924], ["O", 0.8893, 0.5809, 0.3473], ["O", 0.1912, 0.3671, 0.8375], ["Ga", 0.4457, 0.4708, 0.3081], ["Ga", 0.547, 0.7442, 0.7843], ["O", 0.9946, 0.5912, 0.6317], ["O", 0.0129, 0.5288, 0.5218], ["O", 0.4627, 0.5817, 0.8231], ["O", 0.9289, 0.999, 0.4816], ["O", 0.7867, 0.6959, 0.7194], ["O", 0.5272, 0.9553, 0.7315], ["O", 0.5763, 0.7479, 0.7083], ["Ti", 0.6761, 0.9727, 0.3568], ["Ga", 0.2793, 0.1336, 0.2867], ["O", 0.6886, 0.8676, 0.4158], ["O", 0.0055, 0.9639, 0.76], ["Ga", 0.7875, 0.6769, 0.543], ["O", 0.5158, 0.9335, 0.3247], ["O", 0.0105, 0.9201, 0.3819], ["O", 0.9971, 0.8699, 0.6525], ["O", 0.7254, 0.1225, 0.8121], ["O", 0.2601, 0.9225, 0.7788], ["O", 0.3534, 0.0143, 0.6489], ["O", 0.741, 0.6414, 0.4032], ["O", 0.7693, 0.4572, 0.6864], ["Ti", 0.8717, 0.3454, 0.5088], ["O", 0.4656, 0.0323, 0.4168], ["Ga", 0.6087, 0.0626, 0.554], ["O", 0.6033, 0.206, 0.6056], ["O", 0.0874, 0.5847, 0.2555], ["O", 0.3365, 0.7108, 0.5642], ["O", 0.2755, 0.3337, 0.6278], ["O", 0.425, 0.2961, 0.2719], ["Ga", 0.6221, 0.914, 0.6754], ["O", 0.0271, 0.1457, 0.3814], ["O", 0.1815, 0.9719, 0.4586], ["Ti", 0.3463, 0.8697, 0.6189], ["O", 0.8005, 0.9804, 0.6605], ["O", 0.3439, 0.5076, 0.2616], ["O", 0.7847, 0.4134, 0.2588], ["O", 0.4219, 0.0218, 0.5437], ["O", 0.7531, 0.2039, 0.7043], ["O", 0.3909, 0.7443, 0.8004], ["O", 0.5359, 0.4651, 0.7058], ["Ga", 0.3449, 0.9872, 0.475], ["O", 0.3583, 0.3813, 0.3746], ["Ti", 0.9572, 0.9796, 0.3166], ["Ti", 0.1114, 0.5745, 0.6755], ["O", 0.1844, 0.8172, 0.5801], ["O", 0.8505, 0.4109, 0.7918], ["Ga", 0.367, 0.2455, 0.4089], ["O", 0.2245, 0.1249, 0.8428], ["Ga", 0.3185, 0.4605, 0.4451], ["Ga", 0.7979, 0.7226, 0.796], ["Ti", 0.6476, 0.4283, 0.7481], ["Ga", 0.3435, 0.8384, 0.7516], ["O", 0.2607, 0.7945, 0.4752], ["Ti", 0.2664, 0.5349, 0.8051], ["Ti", 0.7415, 0.9238, 0.4931], ["O", 0.0528, 0.1928, 0.5612], ["O", 0.2653, 0.5045, 0.7343], ["O", 0.0055, 0.6901, 0.4447], ["Ti", 0.5865, 0.6692, 0.4179], ["Ti", 0.9714, 0.5748, 0.8217], ["O", 0.7749, 0.0445, 0.5562], ["Ga", 0.5548, 0.4002, 0.5029], ["O", 0.5415, 0.6456, 0.3491], ["Ti", 0.8397, 0.558, 0.4227], ["O", 0.5029, 0.5006, 0.4617], ["O", 0.7398, 0.5199, 0.5044], ["Ti", 0.1839, 0.3396, 0.6863], ["O", 0.4185, 0.657, 0.4446], ["O", 0.9472, 0.2714, 0.4743], ["O", 0.2768, 0.7501, 0.6824], ["O", 0.9349, 0.5333, 0.8938], ["O", 0.494, 0.6013, 0.6132], ["O", 0.1801, 0.4932, 0.6325], ["Ga", 0.4172, 0.1511, 0.5938], ["Ga", 0.9554, 0.9905, 0.6913], ["O", 0.5369, 0.9321, 0.6156], ["Ga", 0.0839, 0.8563, 0.7678], ["Ga", 0.3275, 0.5529, 0.585], ["Ti", 0.2394, 0.2631, 0.5542], ["Ga", 0.7535, 0.3135, 0.6445], ["O", 0.8071, 0.0038, 0.3093], ["Ti", 0.381, 0.9691, 0.3431], ["O", 0.3069, 0.101, 0.3614], ["Ti", 0.9135, 0.1575, 0.6033], ["O", 0.6811, 0.5394, 0.8086], ["O", 0.5586, 0.2508, 0.7635], ["O", 0.7261, 0.8415, 0.8108], ["Ga", 0.8204, 0.0323, 0.8201], ["O", 0.1035, 0.0765, 0.274], ["O", 0.6988, 0.7591, 0.5136], ["O", 0.9573, 0.1748, 0.777], ["O", 0.9728, 0.7775, 0.5395], ["O", 0.6865, 0.2061, 0.5015], ["O", 0.5017, 0.2554, 0.4544], ["H", 0.2753, 0.4241, 0.2459], ["H", 0.6479, 0.1562, 0.2386], ["H", 0.4254, 0.058, 0.2502], ["H", 0.1662, 0.5851, 0.27], ["H", 0.5065, 0.5276, 0.8245], ["H", 0.2761, 0.0906, 0.824], ["H", 0.8892, 0.4446, 0.9101], ["H", 0.9594, 0.0109, 0.8944]]}, "structure_after_r2scan": {"lattice_angstrom": [[11.46, 0.0, 0.0], [-5.73, 9.924, 0.0], [0.0, 0.0, 24.043]], "sites_fractional": [["Mo", 0.0874, 0.666, 0.0604], ["Se", 0.7541, 0.3333, 0.9917], ["Se", 0.7552, 0.3334, 0.1278], ["Mo", 0.2535, 0.9989, 0.0592], ["Se", 0.9213, 0.6689, 0.992], ["Se", 0.921, 0.6662, 0.1302], ["Mo", 0.0875, 0.1663, 0.0602], ["Se", 0.7546, 0.8332, 0.9912], ["Se", 0.7533, 0.8334, 0.1298], ["Mo", 0.255, 0.4998, 0.0605], ["Se", 0.9212, 0.167, 0.9911], ["Se", 0.9212, 0.1667, 0.1294], ["Mo", 0.4204, 0.8325, 0.0597], ["Se", 0.0903, 0.5007, 0.9913], ["Se", 0.0882, 0.4996, 0.1297], ["Mo", 0.4209, 0.3328, 0.0597], ["Se", 0.0857, 0.9986, 0.9912], ["Se", 0.0887, 0.0002, 0.1295], ["Mo", 0.5874, 0.6665, 0.0602], ["Se", 0.2542, 0.333, 0.9909], ["Se", 0.2548, 0.3325, 0.1294], ["Mo", 0.7543, 0.0001, 0.0601], ["Se", 0.4207, 0.6657, 0.9908], ["Se", 0.4212, 0.6671, 0.1295], ["Mo", 0.5861, 0.1655, 0.0595], ["Se", 0.2531, 0.8314, 0.9905], ["Se", 0.2542, 0.8332, 0.1292], ["Mo", 0.7545, 0.5012, 0.0602], ["Se", 0.42, 0.1661, 0.9901], ["Se", 0.4187, 0.165, 0.1282], ["Mo", 0.9205, 0.8334, 0.0611], ["Se", 0.5878, 0.5003, 0.9908], ["Se", 0.5871, 0.4994, 0.1295], ["Mo", 0.9229, 0.3339, 0.0598], ["Se", 0.5873, 0.999, 0.9905], ["Se", 0.5868, 0.9995, 0.1287], ["O", 0.2354, 0.2533, 0.7428], ["O", 0.1449, 0.58, 0.8158], ["O", 0.2372, 0.0906, 0.5789], ["O", 0.8903, 0.301, 0.5966], ["O", 0.5748, 0.1874, 0.2315], ["O", 0.0371, 0.3995, 0.7134], ["O", 0.9769, 0.7471, 0.8274], ["O", 0.1764, 0.4331, 0.4178], ["Ga", 0.1144, 0.9161, 0.5916], ["O", 0.6185, 0.2475, 0.3509], ["Ga", 0.6284, 0.1272, 0.7626], ["Ti", 0.0897, 0.0638, 0.4418], ["Ti", 0.0206, 0.297, 0.4002], ["Ti", 0.6311, 0.3313, 0.2833], ["O", 0.0451, 0.1748, 0.6687], ["O", 0.9866, 0.0764, 0.8677], ["O", 0.3565, 0.0179, 0.2727], ["Ti", 0.9071, 0.2875, 0.7606], ["O", 0.821, 0.388, 0.4372], ["Ti", 0.1077, 0.7056, 0.5187], ["O", 0.7539, 0.1276, 0.4019], ["O", 0.2992, 0.438, 0.5275], ["Ti", 0.9177, 0.6634, 0.6754], ["O", 0.7721, 0.6436, 0.6219], ["O", 0.5873, 0.9223, 0.5017], ["Ga", 0.7898, 0.6492, 0.3261], ["Ti", 0.6265, 0.6208, 0.6699], ["Ti", 0.1531, 0.1943, 0.8101], ["Ga", 0.9613, 0.4825, 0.3016], ["O", 0.4545, 0.3067, 0.5602], ["O", 0.8875, 0.8095, 0.294], ["Ti", 0.6534, 0.2102, 0.4221], ["Ga", 0.1272, 0.8431, 0.4028], ["O", 0.2501, 0.2208, 0.4697], ["O", 0.0398, 0.6865, 0.734], ["Ga", 0.4228, 0.7669, 0.4973], ["O", 0.9654, 0.352, 0.3433], ["O", 0.2529, 0.834, 0.3623], ["O", 0.643, 0.5054, 0.2976], ["O", 0.9046, 0.5801, 0.3508], ["O", 0.2074, 0.3649, 0.8374], ["Ga", 0.4614, 0.4726, 0.3105], ["Ga", 0.5645, 0.7454, 0.7879], ["O", 0.0126, 0.592, 0.6368], ["O", 0.022, 0.5305, 0.5242], ["O", 0.4798, 0.5812, 0.8249], ["O", 0.9462, 0.0008, 0.485], ["O", 0.8056, 0.6959, 0.7244], ["O", 0.5466, 0.9566, 0.7351], ["O", 0.5959, 0.7507, 0.7117], ["Ti", 0.6942, 0.9765, 0.3611], ["Ga", 0.2927, 0.1378, 0.2902], ["O", 0.707, 0.8682, 0.4192], ["O", 0.0332, 0.9745, 0.7623], ["Ga", 0.8056, 0.6803, 0.5473], ["O", 0.5368, 0.9456, 0.3291], ["O", 0.0263, 0.9203, 0.3853], ["O", 0.0151, 0.8708, 0.6561], ["O", 0.7488, 0.1266, 0.8141], ["O", 0.2787, 0.9233, 0.7827], ["O", 0.3691, 0.0135, 0.652], ["O", 0.7571, 0.6421, 0.4061], ["O", 0.786, 0.4592, 0.6886], ["Ti", 0.8817, 0.3455, 0.5117], ["O", 0.4798, 0.0376, 0.4229], ["Ga", 0.6243, 0.0638, 0.5564], ["O", 0.6187, 0.2078, 0.6095], ["O", 0.109, 0.5909, 0.2631], ["O", 0.3618, 0.7145, 0.5684], ["O", 0.2926, 0.3402, 0.6289], ["O", 0.4355, 0.302, 0.2772], ["Ga", 0.6416, 0.9162, 0.6782], ["O", 0.0467, 0.1475, 0.3858], ["O", 0.1935, 0.9664, 0.4636], ["Ti", 0.3638, 0.8698, 0.6223], ["O", 0.82, 0.9826, 0.663], ["O", 0.3611, 0.5166, 0.2668], ["O", 0.8016, 0.4074, 0.2635], ["O", 0.4375, 0.0224, 0.5473], ["O", 0.772, 0.2053, 0.7071], ["O", 0.4078, 0.7444, 0.8032], ["O", 0.5561, 0.468, 0.7104], ["Ga", 0.3567, 0.9816, 0.4794], ["O", 0.3762, 0.3909, 0.3795], ["Ti", 0.9725, 0.9799, 0.3198], ["Ti", 0.1309, 0.5746, 0.6796], ["O", 0.2016, 0.8165, 0.5831], ["O", 0.8676, 0.4152, 0.7895], ["Ga", 0.3836, 0.2519, 0.4114], ["O", 0.2514, 0.1299, 0.842], ["Ga", 0.3376, 0.469, 0.4474], ["Ga", 0.8134, 0.7211, 0.8016], ["Ti", 0.6684, 0.4296, 0.7518], ["Ga", 0.3625, 0.8402, 0.7551], ["O", 0.2771, 0.7912, 0.4794], ["Ti", 0.2828, 0.5346, 0.8084], ["Ti", 0.7602, 0.9271, 0.4962], ["O", 0.0703, 0.1939, 0.5632], ["O", 0.2839, 0.5081, 0.7369], ["O", 0.0237, 0.6931, 0.4466], ["Ti", 0.6045, 0.673, 0.4195], ["Ti", 0.9868, 0.5758, 0.8233], ["O", 0.7918, 0.0479, 0.5588], ["Ga", 0.5739, 0.4071, 0.505], ["O", 0.5627, 0.6498, 0.3504], ["Ti", 0.8559, 0.5602, 0.4261], ["O", 0.5225, 0.5122, 0.4674], ["O", 0.7594, 0.5238, 0.5085], ["Ti", 0.2012, 0.3426, 0.689], ["O", 0.4349, 0.6628, 0.4445], ["O", 0.959, 0.273, 0.4777], ["O", 0.2952, 0.7516, 0.6862], ["O", 0.9349, 0.5209, 0.8926], ["O", 0.5135, 0.5999, 0.6169], ["O", 0.1995, 0.499, 0.6346], ["Ga", 0.4332, 0.152, 0.5971], ["Ga", 0.9768, 0.9954, 0.694], ["O", 0.5559, 0.937, 0.6193], ["Ga", 0.1026, 0.86, 0.7721], ["Ga", 0.348, 0.5533, 0.5883], ["Ti", 0.2573, 0.2652, 0.5557], ["Ga", 0.7704, 0.3148, 0.6474], ["O", 0.8256, 0.0091, 0.3143], ["Ti", 0.4041, 0.983, 0.3468], ["O", 0.3167, 0.1046, 0.3659], ["Ti", 0.9314, 0.1594, 0.6056], ["O", 0.7009, 0.5377, 0.813], ["O", 0.5782, 0.2518, 0.7664], ["O", 0.7444, 0.8429, 0.8136], ["Ga", 0.8417, 0.0338, 0.8226], ["O", 0.1167, 0.0768, 0.2774], ["O", 0.7184, 0.7647, 0.5193], ["O", 0.9758, 0.1734, 0.7777], ["O", 0.9904, 0.7803, 0.5431], ["O", 0.6989, 0.2081, 0.5047], ["O", 0.5329, 0.2783, 0.4506], ["H", 0.3128, 0.4465, 0.2398], ["H", 0.6454, 0.1688, 0.2213], ["H", 0.4411, 0.0703, 0.2492], ["H", 0.1865, 0.5835, 0.2738], ["H", 0.5206, 0.5247, 0.827], ["H", 0.2993, 0.0878, 0.8261], ["H", 0.8574, 0.4422, 0.908], ["H", 0.99, 0.0178, 0.8958]]}, "definitions": "The barrier for holes is the channel's valence edge less the insulator's, and that for electrons is the insulator's conduction edge less the channel's. By our own rule, the glass's valence edge passes over one filled level for every 20 anions, which in oxides usually puts it 0.2 to 0.7 eV under the highest, and with nitrogen can put it further. Its conduction edge passes over up to as many empty levels that are spread over fewer than ten atoms.", "run_times": ["r²SCAN and HSE06 on the channel in our DFT code, 2 runs (3 to 12 atoms): 10 to 58 s each on 16 vCPUs (AMD EPYC).", "melt, quench and vibrations of the glass with PET-MAD, 6 runs (110 atoms): 2,395 to 4,242 s each on 4 vCPUs (AMD EPYC).", "r²SCAN relaxation of the glass in our DFT code, 6 runs (110 atoms): 220 to 949 s each on 16 vCPUs (AMD EPYC, Intel Xeon).", "levels of the glass in our DFT code, once with HSE06 and twice with dielectric-dependent PBE0, 6 runs (110 atoms): 337 to 811 s each on 16 vCPUs (AMD EPYC, Intel Xeon).", "melt and quench of the film with PET-MAD, 16 runs (144 atoms): 2,376 to 3,022 s each on 4 vCPUs (AMD EPYC).", "relaxation of the sheet on the film with PET-MAD and D3, 16 runs (180 atoms): 436 to 710 s each on 4 vCPUs (AMD EPYC).", "r²SCAN+rVV10 relaxation of the stack in our DFT code, 16 runs (180 atoms): 80 to 238 s each on 16 vCPUs (AMD EPYC, Intel Xeon)."]}